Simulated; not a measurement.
{"title": "A matched pair for the selective deposition of HfO₂: Hf(NMe₂)₄, with Hthd as the inhibitor, on W(110) and on Si₃N₄", "precursor": "Hf(NMe₂)₄ [tetrakis(dimethylamido)hafnium]", "inhibitor": "Hthd [2,2,6,6-tetramethyl-3,5-heptanedione (enol)]", "co-reactant": "H₂O [water]", "series": ["Selective deposition: each precursor, after Hthd [2,2,6,6-tetramethyl-3,5-heptanedione (enol)], on two surfaces. The first is bare W(110), and the second is amorphous Si₃N₄ with 4.3 NH₂ and 4.3 NH per nm²", "Selective deposition: Hf(NMe₂)₄ [tetrakis(dimethylamido)hafnium], after each inhibitor, on two surfaces. The first is bare W(110), and the second is amorphous Si₃N₄ with 4.3 NH₂ and 4.3 NH per nm²"], "method": "Plane-wave PAW DFT, on periodic slabs. Learned potentials quenched any glass and proposed the poses and paths, and r²SCAN+rVV10 refined the lowest, so it gives the structures, bond lengths and charges. The other functionals' energies are single points on those structures, with hybrids only where the slab has a gap. A lower pose or path may exist, and only a few sorts of first reaction were searched. On a layer those were up to three sorts at what is left of the surface, and one attack on the inhibitor.", "known_errors": "Such calculations failed our test of whether they predict a measured selectivity. A kinetic rule, which we fixed beforehand, turned their energies into a call of growth on one surface, on the other, or with no selectivity. It was right for 22 of 50 published cases (44%), where always saying “no selectivity” is right for 25. Of the 25 selective cases it got 6 and had 3 backwards, and it called 9 of the other 25 selective. Where all the functionals agreed it was right for 19 of 38. On 24 further cases it got 11, as does that same guess. This tests the slabs, the energies and that rule together, and says nothing of any one energy's accuracy. The simpler comparisons of rates that are given here weren't tested themselves, and neither they nor the methods' agreement should be read as a forecast of whether or where a film grows. Each surface is one small, ideal patch, which is taken to stay as it is. A rate is that of the most reactive site that was found, however scarce, so a face with few such sites can seem as reactive as one with many. Steps, grain boundaries, dirt, later reactions, the precursor's decomposition in the gas and the growth of nuclei are left out, so a ratio of first steps' rates isn't a film's selectivity. This method's transition states missed our check against measurements: r²SCAN+rVV10 put 18 of 19, mostly of small molecules on silicon and metals, lower against the gas than experiments do, and was off by 0.38 eV on average (76% of their mean size, or 3.7 decades in a rate at 250 °C), and rev-vdW-DF2 by 0.30 eV (59%). A second check judged r²SCAN+rVV10's mean errors by pass marks that we fixed beforehand. Its measurements are mostly of small molecules, and its desorptions mostly of weakly bound ones, near 200 K. The 55 free-energy barriers to desorption from metals were 22% off, mostly too high, which passes, but is no better than guessing one value for all (rev-vdW-DF2 was 30% off, mostly too low, and misses). Without Au and Ag r²SCAN+rVV10's error is 32%, which would miss. The 31 on bare oxides and graphite were 18% off, which passes (rev-vdW-DF2 was 29% off, and misses). The 20 prefactors of desorption were 1.5 decades off, mostly too high, which only just passes, but is no better than guessing one value for all. The 16 free-energy barriers to a first reaction on metals were 26% off, mostly too low, which misses (rev-vdW-DF2 was 26% off, mostly too low, and misses). The 14 free-energy barriers to a layer's decomposition on metals were 51% off, mostly too high, which misses, and is no better than guessing one value for all (rev-vdW-DF2 was 50% off, and misses). The worst was four times too high, in a perfect layer that left its fragments no free site, and 3 more layers gave no value. The 10 chances that a precursor reacts at a collision were 4.2 decades off, too high in 8, which misses, and is no better than guessing one value for all (rev-vdW-DF2 was 4.0 decades off, too high in 8, and misses). About half of those references are our estimates from the dose that saturates a face, whereas the calculation is for its best site. The 12 chances that H₂ or CH₄ reacts at a collision with a metal were 1.6 decades off, too high in 12, which passes (rev-vdW-DF2 was 1.0 decades off, too high in 10, and passes). The 43 full layers' densities were 27% off, which misses. On metals the outcome was right for 42 of 43 molecules that react on heating, and 18 of 27 that leave whole, which misses. Another 5 of its slowest cases hadn't ended. No rate was checked for a precursor of Mo, Ru or Hf, on a native oxide, or for any precursor on a layer. The Si₃N₄ slab isn't in its lowest form. The values here count from the slab as it was prepared, unless they say otherwise.", "definitions": "Energies are electronic ones, in eV, with no zero-point term. A binding energy, a top and a reaction energy count from the surface and the molecule apart, and are negative where they lie lower. A reaction's top is its highest saddle, or what stands in for one, and its products may lie higher still. Its barrier is that top above the whole molecule's bound state, as it's given. No barrier was searched between that state and the gas or a path's start, so the desorption barrier is taken as the binding's size. A reaction's values are those of the site where its path was followed, and its product may lie lower at another. A table of the fastest reaction's rates takes each method's own fastest at each temperature. But on a layer each reaction's way in from the gas was followed too, and gives the top where it's the harder step. A layer's loss counts from the intact layer, with any co-reactant apart. It's that of one of the better-held molecules, so a weaker one may go sooner, and the last ones later. A method that has no value for it is given r²SCAN+rVV10's in the fates. Those and the uptakes are a freshly dosed layer's, before any co-reactant. A star marks what is bound to the surface, and ·H a molecule or ligand that has taken up a hydrogen.", "rates": {"about": "Rates are by transition-state theory, from each named method's energies on r²SCAN+rVV10's structures, with a value for each temperature. The spread is the range of the methods' logarithms. rev-vdW-DF2 and optB88-vdW are close kin, so their agreement shows little. Gases are ideal, with their translation, rigid rotation, symmetry number and spin. Calculated vibrations are r²SCAN+rVV10's harmonic ones, of the whole molecule and of the surface's light atoms that it engages. A small imaginary one counts as real, and any under 50 cm⁻¹ is raised to that. Estimated vibrations come from a rule of ours, which turns a gas's rigid motions into soft vibrations and is fitted to calculated ones, so their prefactors are only typical ones. On 919 calculated states, most of them outside that fit, it misses the free energy's thermal part by 12% on average (about 13-fold in a rate at 280 °C), and by far more with bulky ligands, so it's shifted to match a like calculated state where there is one. For a bulky precursor that is bonded or reacting on an insulator's layer, that shift instead comes from fits of ours to how tightly its structure is held, made on about 4,000 calculated states. With each face left out in turn, they miss those states' thermal part by 5% on average (about threefold in a rate at 250 °C). They're less sure in the most crowded states, and at a top that is no saddle. On a conductor's layer the same fits are used, and are less sure, since they were made on insulators. They're corrected there by half of their mean miss on the clean face, for that precursor or else for others. Every site is taken to cover 0.2 nm², to match the calculated one, to ignore its neighbours and to trap each molecule that strikes it while it's empty. Desorption follows from that by detailed balance. “At once” marks a constant over kT/h, about 10¹³ s⁻¹, where this theory fails and no spread is given. A reaction's rate is how fast an unreacted site is converted for good, if that were its only reaction. A product can fall back until its by-product leaves, or until a further step uses it up, which is assumed to take a second. Only the time that a site spends unreacted is counted, so a rate can exceed that step's. A layer's group that leaves as a molecule counts as lost only once it's in the gas. An H atom that splits off an arriving molecule on a metal is assumed not to return. The rate includes the wait for a molecule, so it can't exceed the collisions, and methods that all reach that limit may still differ on the barrier. Tunnelling, other conformers and a weakly bound molecule's free gliding are left out, so the spread isn't the whole error. These are single steps on an ideal face, and not rates of growth.", "celsius": [150, 250, 350], "pressures_Pa": {"inhibitor": 100, "co-reactant": 100}}, "surfaces": {"W(110)": {"is": "bare W(110)", "work_function_eV": {"r²SCAN+rVV10": 4.99}}, "Si₃N₄": {"is": "amorphous Si₃N₄ with 4.3 NH₂ and 4.3 NH per nm²", "note": "This is one patch of 1.2 nm² of one glass, whose sites differ from each other and from other patches'. Its top has tetrahedra that share an edge, which may be unusually reactive.", "slab's_band_edges_from_the_vacuum_eV": {"r²SCAN+rVV10": {"highest_filled": -4.53, "lowest_empty": -0.76}, "HSE06-D3(BJ)": {"highest_filled": -5.15, "lowest_empty": -0.75}}}}, "precursor_on_the_clean_surfaces": {"W(110)": {"cell": "1.13 nm², 64 atoms before the gas, 3×3 k-points and 510 eV", "whole_molecule": {"held_by": "3 bonds between its Hf and the face's W and 3 bonds between its N and the face's W", "shortest_distances_Å": {"its Hf to the face's W": 2.97, "its N to the face's W": 2.3}, "its_most_stretched_bond": "Hf–N, by 7%", "bader_charge_of_the_bound_molecule_e": -0.37, "binding_energy_eV": {"r²SCAN+rVV10": -4.02, "rev-vdW-DF2": -3.41, "optB88-vdW": -3.36, "spread": "0.66 eV (16%)"}, "vibrations": "calculated", "desorption": {"log10_prefactor_per_second_at_250_C": 23.8, "log10_rate_constant_per_second": {"r²SCAN+rVV10": [-23.7, -14.6, -8.5], "rev-vdW-DF2": [-16.6, -8.8, -3.6], "optB88-vdW": [-15.9, -8.3, -3.2], "spread": [7.8, 6.3, 5.3]}}}, "fastest_reaction_by_r²SCAN+rVV10_at_250_C": {"equation": "Hf(NMe₂)₄ → C₈H₂₃HfN₄* + H*, by C–H scission", "sort": "scission of one of its C–H bonds", "lengths_at_its_top_Å": {"C–H, parting": 1.48}, "bader_charge_of_the_gas's_atoms_at_its_end_e": -1.24, "reaction_energy_eV": {"r²SCAN+rVV10": -4.89, "rev-vdW-DF2": -4.13, "optB88-vdW": -3.96, "spread": "0.93 eV (19%)"}, "vibrations": "calculated", "log10_prefactor_per_second_at_250_C": 13.2}, "other_reactions": [{"equation": "Hf(NMe₂)₄ → Hf(NMe₂)₃* + NMe₂*", "doubts": ["Some of these results are doubtful; see the notes after them."], "r²SCAN+rVV10": {"reaction_energy_eV": -4.24}, "notes_on_the_results": {"doubts": ["At 250 °C its product mostly falls back.", "One of its bonds parts where no saddle was located, so its saddle is that of another stage."]}}]}, "Si₃N₄": {"cell": "1.16 nm², 105 atoms before the gas, 1×1 k-points and 510 eV", "doubts": ["Some of these results are doubtful; see the notes after them."], "whole_molecule": {"held_by": "1 bond between its N and the face's Si and 2 bonds between its Hf and the face's N", "shortest_distances_Å": {"its N to the face's Si": 1.94, "its Hf to the face's N": 2.43}, "its_most_stretched_bond": "Hf–N, by 20%", "bader_charge_of_the_bound_molecule_e": -0.08, "binding_energy_eV": {"r²SCAN+rVV10": -1.25, "rev-vdW-DF2": -0.98, "optB88-vdW": -1.29, "HSE06-D3(BJ)": -1.34, "ωB97M-V": -1.46, "spread": "0.48 eV (38%)"}, "vibrations": "calculated", "desorption": {"log10_prefactor_per_second_at_250_C": 23.6, "log10_rate_constant_per_second": {"r²SCAN+rVV10": [10.5, 13.0, "at once"], "rev-vdW-DF2": ["at once", "at once", "at once"], "optB88-vdW": [9.9, 12.6, "at once"], "HSE06-D3(BJ)": [9.3, 12.1, "at once"], "ωB97M-V": [7.9, 10.9, 13.0]}}}, "fastest_reaction_by_r²SCAN+rVV10_at_250_C": {"equation": "N–H* + Hf(NMe₂)₄ → N–Hf(NMe₂)₃* + HNMe₂", "doubts": ["Some of these results are doubtful; see the notes after them."], "sort": "exchange of its NMe₂ with the face's N–H", "lengths_at_its_top_Å": {"N–H, parting": 1.32, "H–N, forming": 1.27, "Hf–N, forming": 2.56}, "reaction_energy_with_the_by_product_in_the_gas_eV": {"r²SCAN+rVV10": -0.33, "optB88-vdW": -0.4, "HSE06-D3(BJ)": -0.52, "ωB97M-V": -0.39}, "the_same_with_the_product_settled_to_a_lower_form_which_the_rates_do_not_use_eV": {"r²SCAN+rVV10": -1.11, "rev-vdW-DF2": -0.92, "optB88-vdW": -1.14, "HSE06-D3(BJ)": -1.28, "ωB97M-V": -1.27, "spread": "0.36 eV (32%)"}, "desorption_barrier_of_the_by_product_eV": {"r²SCAN+rVV10": 0.65, "rev-vdW-DF2": 0.51, "optB88-vdW": 0.64, "HSE06-D3(BJ)": 0.53, "ωB97M-V": 0.73, "spread": "0.22 eV (34%)"}, "vibrations": "calculated", "log10_prefactor_per_second_at_250_C": 13.1, "notes_on_the_results": {"doubts": ["A neighbouring proton served, and at the path's end its group hasn't got the reacting group's own in return.", "On its path the molecule comes near its periodic image, so the values include that contact."]}}, "other_reactions": [{"equation": "Hf(NMe₂)₄ → HfC₈H₂₄N₄*, with new covalent bonds, with further changes of bonds", "doubts": ["Some of these results are doubtful; see the notes after them."], "r²SCAN+rVV10": {"reaction_energy_eV": -2.14}, "notes_on_the_results": {"doubts": ["Bonds other than its own changed too, and the energies include that.", "Its reaction energy is that of a lower form of the product, to which no way was calculated."]}}], "notes_on_the_results": {"doubts": ["The bound molecule has a bond far longer than in the gas (Hf–N, by 20%), so it's only loosely called whole."]}}}, "inhibitor_on_the_clean_surfaces": {"W(110)": {"cell": "1.48 nm², 84 atoms before the gas, 3×3 k-points and 540 eV", "whole_molecule": {"held_by": "2 bonds between its O and the face's W and 5 bonds between its C and the face's W", "shortest_distances_Å": {"its O to the face's W": 2.0, "its C to the face's W": 2.2}, "its_most_stretched_bond": "C–O, by 18%", "bader_charge_of_the_bound_molecule_e": -1.43, "binding_energy_eV": {"r²SCAN+rVV10": -3.15, "rev-vdW-DF2": -2.68, "optB88-vdW": -2.64, "spread": "0.51 eV (16%)"}, "vibrations": "calculated", "desorption": {"log10_prefactor_per_second_at_250_C": 20.6, "log10_rate_constant_per_second": {"r²SCAN+rVV10": [-17.7, -10.4, -5.4], "rev-vdW-DF2": [-12.2, -5.9, -1.7], "optB88-vdW": [-11.6, -5.4, -1.3], "spread": [6.1, 5.0]}}}, "fastest_reaction_by_r²SCAN+rVV10_at_250_C": {"equation": "Hthd → C₁₁H₁₉O₂* + H*, in which further bonds part too", "sort": "scission of one of its C–H bonds", "lengths_at_its_top_Å": {"C–H, parting": 1.53}, "bader_charge_of_the_gas's_atoms_at_its_end_e": -2.15, "reaction_energy_eV": {"r²SCAN+rVV10": -3.73, "rev-vdW-DF2": -3.18, "optB88-vdW": -3.09, "spread": "0.64 eV (17%)"}, "vibrations": "calculated", "log10_prefactor_per_second_at_250_C": 12.9, "notes_on_the_results": {"doubts": ["Bonds other than its own changed too, and the energies include that."]}}, "other_reactions": [{"equation": "Hthd → thd* + H*, by O–H scission", "doubts": ["Some of these results are doubtful; see the notes after them."], "r²SCAN+rVV10": {"reaction_energy_eV": -4.64}, "notes_on_the_results": {"doubts": ["Its reaction energy is that of a lower form of the product, to which no way was calculated."]}}]}, "Si₃N₄": {"cell": "2.33 nm², 210 atoms before the gas, 1×1 k-points and 540 eV", "whole_molecule": {"held_by": "1 hydrogen bond between its O and the face's H", "shortest_distances_Å": {"its O to the face's H": 2.29}, "bader_charge_of_the_bound_molecule_e": 0.0, "binding_energy_eV": {"r²SCAN+rVV10": -0.86, "rev-vdW-DF2": -0.73, "optB88-vdW": -1.03, "HSE06-D3(BJ)": -0.88, "ωB97M-V": -0.98, "spread": "0.30 eV (35%)"}, "vibrations": "calculated", "desorption": {"log10_prefactor_per_second_at_250_C": 18.0, "log10_rate_constant_per_second": {"r²SCAN+rVV10": [9.2, 10.9, 12.0], "rev-vdW-DF2": [12.2, 13.1], "optB88-vdW": [7.2, 9.2], "HSE06-D3(BJ)": [8.9, 10.7, 11.8], "ωB97M-V": [7.7, 9.7, 11.0]}}}, "fastest_reaction_by_r²SCAN+rVV10_at_250_C": {"equation": "NH₂* + Hthd → thd* + NH₃", "doubts": ["Some of these results are doubtful; see the notes after them."], "sort": "condensation of its O–H with the face's N–H group", "lengths_at_its_top_Å": {"O–H, parting": 3.07, "H–N, forming": 1.05, "Si–O, forming": 2.1}, "reaction_energy_with_the_by_product_in_the_gas_eV": {"r²SCAN+rVV10": -0.44, "rev-vdW-DF2": -0.34, "optB88-vdW": -0.61, "HSE06-D3(BJ)": -0.54, "ωB97M-V": -0.63, "spread": "0.29 eV (66%)"}, "vibrations": "calculated", "log10_prefactor_per_second_at_250_C": 11.7, "notes_on_the_results": {"doubts": ["Its saddle is that of one stage of the reaction, and wasn't joined to the reactants and the product, so a higher one may lie on the way."]}}, "other_reactions": [{"equation": "Hthd → thd* + H*, by O–H scission, opening one of the face's Si–N bonds", "r²SCAN+rVV10": {"reaction_energy_eV": -0.59}, "notes_on_the_results": {"doubts": ["At 250 °C its product mostly falls back."]}}]}}, "inhibitor_layers": {"W(110)": {"form": "a layer of C₁₁H₁₉O₂ from Hthd, held by C–W and O–W bonds (Hthd → C₁₁H₁₉O₂* + ½ H₂)", "molecules_in_the_cell": 2, "molecules_per_nm2": 1.3, "height_Å": 5.3, "bonds_to_the_face": {"C–W": {"for_each_molecule": 4.0, "mean_Å": 2.31}, "O–W": {"for_each_molecule": 4.0, "mean_Å": 2.14}}, "share_of_the_face_hidden_from_above": 0.74, "widest_opening_from_above_Å": 3.0, "widest_opening_with_one_missing_Å": 7.1, "energy_of_adding_the_first_eV": {"r²SCAN+rVV10": -3.69, "rev-vdW-DF2": -3.2, "optB88-vdW": -3.24, "spread": "0.49 eV (13%)"}, "loss_by_H₂O": {"equation": "C₁₁H₁₉O₂* + H₂O → Hthd + OH*", "doubts": ["Some of these results are doubtful; see the notes after them."], "note": "In r²SCAN+rVV10 its top is crossed far faster than this, and the rate is set by the escape of what leaves.", "reaction_energy_with_the_by_product_adsorbed_eV": {"r²SCAN+rVV10": -0.15, "rev-vdW-DF2": -0.07, "optB88-vdW": -0.1, "spread": "0.08 eV (53%)"}, "reaction_energy_with_the_by_product_in_the_gas_eV": {"r²SCAN+rVV10": 2.76, "rev-vdW-DF2": 2.33, "optB88-vdW": 2.39, "spread": "0.43 eV (16%)"}, "the_same_with_the_product_settled_to_a_lower_form_which_the_rates_do_not_use_eV": {"r²SCAN+rVV10": 2.34, "rev-vdW-DF2": 2.01, "optB88-vdW": 2.12, "spread": "0.33 eV (14%)"}, "vibrations": "calculated", "notes_on_the_results": {"doubts": ["A stretch of its way has no located saddle, and a higher one may lie there."]}}}, "Si₃N₄": {"form": "a layer of C₁₁H₁₉O₂ from Hthd, held by O–Si bonds, in place of some of the face's NH₂ (Hthd + NH₂* → C₁₁H₁₉O₂* + NH₃)", "molecules_in_the_cell": 2, "molecules_per_nm2": 1.7, "height_Å": 5.0, "bonds_to_the_face": {"O–Si": {"for_each_molecule": 1.0, "mean_Å": 1.68}}, "hydrogen_bonds": {"the face's N–H to its O": {"for_each_molecule": 2.0, "mean_Å": 2.08}}, "share_of_the_face_hidden_from_above": 0.9, "widest_opening_from_above_Å": 1.4, "widest_opening_with_one_missing_Å": 5.1, "face's_protons_left_in_the_cell": {"N–H": 11}, "energy_of_adding_the_first_eV": {"r²SCAN+rVV10": -0.5, "rev-vdW-DF2": -0.41, "optB88-vdW": -0.69, "HSE06-D3(BJ)": -0.6, "ωB97M-V": -0.7, "spread": "0.29 eV (58%)"}, "loss_by_heat": {"equation": "C₁₁H₁₉O₂* + H* → Hthd", "doubts": ["Some of these results are doubtful; see the notes after them."], "reaction_energy_with_the_by_product_in_the_gas_eV": {"r²SCAN+rVV10": 3.96, "rev-vdW-DF2": 3.6, "optB88-vdW": 4.15, "HSE06-D3(BJ)": 4.0, "ωB97M-V": 4.27, "spread": "0.67 eV (17%)"}, "vibrations": "calculated", "log10_rate_per_molecule_per_second": {"r²SCAN+rVV10": [-26.9, -18.2, -12.3], "rev-vdW-DF2": [-22.7, -14.8, -9.4], "optB88-vdW": [-29.2, -20.0, -13.8], "HSE06-D3(BJ)": [-27.4, -18.5, -12.6], "ωB97M-V": [-30.6, -21.2, -14.8], "spread": [7.9, 6.4, 5.4]}, "notes_on_the_results": {"doubts": ["Its energy rises all the way to its products, with no transition state.", "On its path the molecule comes near its periodic image, so the values include that contact."]}}, "loss_by_H₂O": {"equation": "C₁₁H₁₉O₂* + H₂O → Hthd + OH*", "doubts": ["Some of these results are doubtful; see the notes after them."], "reaction_energy_with_the_by_product_in_the_gas_eV": {"r²SCAN+rVV10": 0.04, "rev-vdW-DF2": 0.02, "optB88-vdW": 0.46, "HSE06-D3(BJ)": 0.18, "ωB97M-V": 0.35, "spread": "0.44 eV"}, "vibrations": "calculated", "notes_on_the_results": {"doubts": ["On its path the molecule comes near its periodic image, so the values include that contact."]}}, "notes_on_the_results": {"doubts": ["By r²SCAN+rVV10 this form wouldn't be taken up in 100 s at 100 Pa and then stay for a second, between 100 and 300 °C, so the layer may not form."]}}}, "precursor_on_a_full_layer": {"W(110)": {"cell": "1.48 nm², with 148 atoms in the slab and its layer, 2×2 k-points and a cutoff of 540 eV", "whole_molecule": {"held_by": "no bond or hydrogen bond, going by distances", "shortest_distances_Å": {"its Hf to an inhibitor's H": 2.81}, "height_of_its_Hf_above_the_undisturbed_layer's_highest_heavy_atom_Å": 1.7, "bader_charge_of_the_bound_molecule_e": -0.01, "binding_energy_eV": {"r²SCAN+rVV10": -0.93, "rev-vdW-DF2": -0.72, "optB88-vdW": -1.08, "spread": "0.36 eV (39%)"}, "vibrations": "estimated", "desorption": {"log10_prefactor_per_second_at_250_C": 19.1, "log10_rate_constant_per_second": {"r²SCAN+rVV10": [9.4, 11.2, 12.5], "rev-vdW-DF2": [11.9, "at once", "at once"], "optB88-vdW": [7.5, 9.7, 11.2], "spread": [4.4, null, null]}}}, "fastest_reaction_by_r²SCAN+rVV10_at_250_C": {"equation": "Hf(NMe₂)₄ → C₈H₂₃HfN₄* + H*, by C–H scission, where the product has changes beyond this equation (1 more C–H bond parted)", "doubts": ["Some of these results are doubtful; see the notes after them."], "sort": "scission of one of its C–H bonds", "lengths_at_its_top_Å": {"C–H, parting": 1.83}, "reaction_energy_eV": {"r²SCAN+rVV10": -0.78, "rev-vdW-DF2": -0.43, "optB88-vdW": -0.69, "spread": "0.35 eV (45%)"}, "vibrations": "estimated", "log10_prefactor_per_second_at_250_C": 11.3, "notes_on_the_results": {"doubts": ["By r²SCAN+rVV10 at 250 °C its H could return within a second, so its rate holds only if that H is carried off.", "Other bonds changed too, or an inhibitor was pushed up, and the energies include that."]}}, "other_reactions": [{"equation": "Hf(NMe₂)₄ → Hf(NMe₂)₃* + NMe₂*", "r²SCAN+rVV10": {"reaction_energy_eV": 0.08}, "notes_on_the_results": {"doubts": ["At 250 °C its product mostly falls back."]}}]}, "Si₃N₄": {"note": "These take the layer as given, though r²SCAN+rVV10 doesn't show it to stay at 150 or 250 or 350 °C.", "cell": "1.16 nm², with 163 atoms in the slab and its layer, 1×1 k-points and a cutoff of 540 eV", "not_searched": ["The clean face's reaction Hf(NMe₂)₄ → HfC₈H₂₄N₄*, with new covalent bonds, with further changes of bonds wasn't searched here."], "whole_molecule": {"held_by": "no bond or hydrogen bond, going by distances", "shortest_distances_Å": {"its H to an inhibitor's H": 2.27}, "height_of_its_Hf_above_the_undisturbed_layer's_highest_heavy_atom_Å": 2.6, "bader_charge_of_the_bound_molecule_e": 0.01, "binding_energy_eV": {"r²SCAN+rVV10": -0.69, "rev-vdW-DF2": -0.59, "optB88-vdW": -0.93, "HSE06-D3(BJ)": -0.69, "ωB97M-V": -0.79, "spread": "0.34 eV (49%)"}, "vibrations": "estimated", "desorption": {"log10_rate_constant_per_second": {"r²SCAN+rVV10": [12.3, "at once", "at once"], "rev-vdW-DF2": ["at once", "at once", "at once"], "optB88-vdW": [9.4, 11.2, 12.5], "HSE06-D3(BJ)": [12.2, "at once", "at once"], "ωB97M-V": [11.0, 12.5, "at once"]}}}}}, "precursor_on_a_layer_with_one_molecule_missing": {"W(110)": {"cell": "1.48 nm², with 116 atoms in the slab and its layer, 2×2 k-points and a cutoff of 540 eV", "not_searched": ["No further reaction was searched, since in the learned potential the precursor reacts freely with the face itself."], "whole_molecule": {"held_by": "bonding of its Hf to the face's W and bonding of its N to the face's W", "shortest_distances_Å": {"its Hf to the face's W": 2.93}, "height_of_its_Hf_above_the_undisturbed_layer's_highest_heavy_atom_Å": -1.8, "bader_charge_of_the_bound_molecule_e": -0.35, "binding_energy_eV": {"r²SCAN+rVV10": -3.34, "rev-vdW-DF2": -2.72, "optB88-vdW": -2.79, "spread": "0.62 eV (19%)"}, "vibrations": "estimated", "desorption": {"log10_prefactor_per_second_at_250_C": 24.8, "log10_rate_constant_per_second": {"r²SCAN+rVV10": [-14.3, -6.8, -1.7], "rev-vdW-DF2": [-6.9, -0.8, 3.3], "optB88-vdW": [-7.7, -1.4, 2.8], "spread": [7.4, 6.0, 5.0]}}}, "fastest_reaction_by_r²SCAN+rVV10_at_250_C": {"equation": "Hf(NMe₂)₄ → C₈H₂₃HfN₄* + H*, by C–H scission", "sort": "scission of one of its C–H bonds", "lengths_at_its_top_Å": {"C–H, parting": 1.49}, "reaction_energy_eV": {"r²SCAN+rVV10": -4.12, "rev-vdW-DF2": -3.37, "optB88-vdW": -3.29, "spread": "0.83 eV (20%)"}, "vibrations": "estimated", "log10_prefactor_per_second_at_250_C": 13.4}}, "Si₃N₄": {"note": "These take the layer as given, though r²SCAN+rVV10 doesn't show it to stay at 150 or 250 or 350 °C.", "cell": "1.16 nm², with 134 atoms in the slab and its layer, 1×1 k-points and a cutoff of 540 eV", "not_searched": ["The clean face's reaction Hf(NMe₂)₄ → HfC₈H₂₄N₄*, with new covalent bonds, with further changes of bonds wasn't searched here."], "whole_molecule": {"held_by": "no bond or hydrogen bond, going by distances", "shortest_distances_Å": {"its H to the face's H": 2.06}, "height_of_its_Hf_above_the_undisturbed_layer's_highest_heavy_atom_Å": -0.3, "bader_charge_of_the_bound_molecule_e": 0.0, "binding_energy_eV": {"r²SCAN+rVV10": -1.05, "rev-vdW-DF2": -0.93, "optB88-vdW": -1.36, "HSE06-D3(BJ)": -1.13, "ωB97M-V": -1.18, "spread": "0.43 eV (41%)"}, "vibrations": "estimated", "desorption": {"log10_prefactor_per_second_at_250_C": 19.1, "log10_rate_constant_per_second": {"r²SCAN+rVV10": [7.9, 10.1, 11.5], "rev-vdW-DF2": [9.3, 11.2, 12.4], "optB88-vdW": [4.2, 7.0, 9.0], "HSE06-D3(BJ)": [6.9, 9.3], "ωB97M-V": [6.4, 8.9, 10.5]}}}, "fastest_reaction_by_r²SCAN+rVV10_at_250_C": {"equation": "N–H* + Hf(NMe₂)₄ → N–Hf(NMe₂)₃* + HNMe₂", "sort": "exchange of its NMe₂ with the face's N–H", "lengths_at_its_top_Å": {"N–H, parting": 1.25, "H–N, forming": 1.39, "Hf–N, forming": 2.41}, "reaction_energy_with_the_by_product_in_the_gas_eV": {"r²SCAN+rVV10": -0.4, "optB88-vdW": -0.57, "HSE06-D3(BJ)": -0.51, "ωB97M-V": -0.58}, "desorption_barrier_of_the_by_product_eV": {"r²SCAN+rVV10": 0.53, "rev-vdW-DF2": 0.37, "optB88-vdW": 0.51, "HSE06-D3(BJ)": 0.44, "ωB97M-V": 0.62, "spread": "0.25 eV (47%)"}, "vibrations": "calculated and estimated", "log10_prefactor_per_second_at_250_C": 7.4, "notes_on_the_results": {"doubts": ["The search met a form of the layer that lies 0.19 eV below the one that it was given, and its energies count from that."]}}, "notes_on_the_results": {"doubts": ["The search met a form of the layer that lies 0.19 eV below the one that it was given, and its energies count from that."]}}}, "comparison": {"about": "These are calculated steps on ideal slabs, and no forecast of whether or where a film grows, even where the methods agree. A rule that we built on such steps called 22 of 50 published cases of selective deposition rightly (44%), where always saying “no selectivity” gets 25. What follows comes from the same states as the rates above. The precursor's uptake is how often an empty site gains it for at least a second. Where the bound molecule stays that long, every collision is assumed to count, less any that a calculated saddle before that state turns back. Otherwise it's the collisions times the chance of its likeliest reaction that leaves its central atom there. It has a range where a product can fall back or carry that atom off, or where the whole molecule, if it ignored its neighbours, would fill most sites but leaves within a second, as the further step that uses that state up takes a second or no time. Where r²SCAN+rVV10 has a by-product leave within that second, its calculated exit is the further step, and gives no range. By our own criterion the inhibitor stays where a lone molecule takes the layer's form within 100 s at 100 Pa, and then can't return to the gas within a second. A form that loses an H to a metal, or an acidic one to a bare metallic nitride's N or a metal's adsorbed O (whose hop to the metal is assumed), stays instead unless it's over 0.2 eV uphill in free energy, with that H adsorbed or gone as H₂ at 0.1 Pa, and always where we lack the H's energy. The layer is then taken to be complete, unless heat removes one of its molecules, or takes one over the top of a scission on a metal (other than a β hydrogen's), within a second, which may only thin it, and the precursor then has no rate. Nor has it where a form that wouldn't last crosses such a top, or loses one of two fragments other than H, sooner than it returns to the gas. Otherwise, where no form stays the surface is taken to be clean, though a few molecules may still break there, and where only another form does, whose layer wasn't calculated, the precursor has no rate. A layer is full by our own cut-off on what a further molecule gains, and a missing molecule's site is as it was before the inhibitor came. Further bonds, cross-links and reactions of a molecule's leftover ligands are left out, and only a few sorts of loss were searched. A form that has given off a by-product is assumed not to return, though on a hydroxylated oxide it might, by taking a neighbouring OH's proton.", "the_inhibitor's_fate": {"W(110)": {"note": "These leave out its decomposition, which has no calculated rate.", "r²SCAN+rVV10": ["stays unless it decomposes", "stays unless it decomposes", "stays unless it decomposes"], "rev-vdW-DF2": ["stays unless it decomposes", "stays unless it decomposes", "stays unless it decomposes"], "optB88-vdW": ["stays unless it decomposes", "stays unless it decomposes", "stays unless it decomposes"]}, "Si₃N₄": {"r²SCAN+rVV10": ["reacts too slowly to stay", "reacts too slowly to stay", "reacts too slowly to stay"], "rev-vdW-DF2": ["reacts too slowly to stay", "reacts too slowly to stay", "reacts too slowly to stay"], "HSE06-D3(BJ)": ["reacts too slowly to stay", "reacts too slowly to stay", "reacts too slowly to stay"], "ωB97M-V": ["reacts too slowly to stay", "reacts too slowly to stay", "reacts too slowly to stay"]}}, "log10_of_the_precursor's_uptake_on_W(110)_over_that_on_Si₃N₄": {"without the inhibitor": {"r²SCAN+rVV10": [0.8, 2.3, 3.5], "rev-vdW-DF2": [3.5, 4.9, 5.8], "optB88-vdW": [0.3, 1.9, 3.3], "spread": [3.2, 3.0, 2.5]}}, "at_250_C": {"without the inhibitor": "By r²SCAN+rVV10, on W(110) the precursor binds by 4.0 eV and stays, and is assumed to be taken up at every collision, which is an upper limit, as any barrier on its way in is left out. On Si₃N₄ the precursor is taken up by reacting (N–H* + Hf(NMe₂)₄ → N–Hf(NMe₂)₃* + HNMe₂), at about 10^2 s⁻¹. Its calculated uptake is at least tenfold faster on W(110) by all 3 methods. It's over 1 s⁻¹ on both by r²SCAN+rVV10 and optB88-vdW."}}}